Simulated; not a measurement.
{"formula": "IrPTe", "space_group": "P2_13", "property": "spin–orbit splittings at the band edges", "method": {"name": "r²SCAN with spin–orbit coupling", "program": "dft", "known_error": "In our tests on 11 semiconductors with no atom heavier than tellurium, r²SCAN's split-off energies were typically 5% under the measured ones (in Carrier and Wei, arXiv:cond-mat/0403409), while its gaps are usually too narrow, and its spin splittings have had only one test against measurement (Sakano et al., arXiv:1205.3005)."}, "notes": ["The bands, and so the gap, were made self-consistent with spin–orbit coupling, with no atom moved.", "Coordinates of k are in the reciprocal axes of the conventional cell."], "caution": "The crystal's structure or ground state is in some doubt; see the notes after the results.", "structure": {"cell": {"a": 6.063}, "sites": [["Ir", "4a", 0.2702, 0.2702, 0.2702], ["P", "4a", 0.8686, 0.8686, 0.8686], ["Te", "4a", 0.6294, 0.6294, 0.6294]], "relaxed_in": "r²SCAN", "starting_structure": "a calculated one from the Alexandria database"}, "values": {"r²SCAN_gap_without_the_coupling_eV": 1.12, "r²SCAN_gap_with_the_coupling_eV": 1.03, "valence_top_at": "near k = (0.38, 0.37, 0)", "conduction_bottom_at": "near k = (0.01, 0, 0)", "valence_spin_splitting_meV": 140, "conduction_spin_splitting_meV": 1, "conduction_spin_splitting_coefficient_α_eV_Å": 0.07}, "ground_state": {"method": "r²SCAN", "program": "dft", "energy_above_hull_meV_per_atom": 7, "magnetic_order": "none"}, "notes_on_the_results": {"notes": ["Without the coupling, neither edge is a threefold level that lies clear of the other bands, so no split-off energy is given.", "Spins at the valence edge: the band's two branches lie 144 meV apart. The edge lies 0.187 Å⁻¹ from M, where time reversal makes them meet, and 307 meV higher than the band there. That is more than the splitting, so the edge has been moved by something else, and no Rashba coefficient describes it.", "Spins at the conduction edge: the band's two branches lie within 1 meV of each other. Near Γ they part by 2αk, with a linear coefficient α of 0.07 eV Å in every direction. The spins point towards the point or away from it, in a radial pattern. Their component along any one axis makes up at most 33% of their squared length, with each direction of k weighted by its splitting squared.", "The remaining notes are on the crystal's structure and ground state.", "Learned potentials relaxed some other structures of this formula and put them higher, and DFT didn't calculate them, so one may still be lower.", "Without spin–orbit coupling, a narrow gap in r²SCAN of a compound of Sb, Te, Hg or Tl can be too wide as well as too narrow."]}, "run_times": {"this_property": ["r²SCAN+SOC single point with band energies (12 atoms, 54 k-points, with a search for the band edges): 3.0 min on 16 vCPUs (AMD EPYC)."]}}